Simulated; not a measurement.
{"formula": "RbK2AgF4", "space_group": "Cmcm", "property": "refractive index and optical absorption", "method": {"name": "r²SCAN by independent particles, moved to HSE06's gap, without excitons, local fields, phonons or spin–orbit coupling", "program": "dft", "known_error": "In our tests on 54 crystals with direct gaps over 1.2 eV, it missed the refractive index measured below the gap by 3% on average, while Abbe numbers were about a quarter too high, and absorption near the edge was often only half the measured."}, "notes": ["The onsets rest on HSE06's gap, which is too narrow in such halides, and leave out excitons, which lower a real edge and so take back part of that error. In our tests on five, that gap lay from 1.5 eV under the measured edge of absorption to 0.3 above it.", "The remaining notes are on the crystal's structure and ground state.", "r²SCAN puts Cu's and Ag's filled d levels too high, so such a compound's gap is typically 1 to 2 eV too narrow, and can close."], "caution": "Some of these results are doubtful; see the notes after them.", "structure": {"cell": {"a": 3.806, "b": 12.881, "c": 12.827}, "sites": [["Rb", "4c", 0, 0.1279, 0.25], ["K", "8f", 0, 0.3722, 0.0426], ["Ag", "4c", 0, 0.865, 0.25], ["F", "4a", 0, 0, 0], ["F", "4c", 0, 0.4649, 0.25], ["F", "8f", 0, 0.2585, 0.6222]], "relaxed_in": "r²SCAN", "starting_structure": "a calculated one from the Alexandria database"}, "values": {"refractive_index_at_long_wavelengths": 1.47, "electronic_permittivity": 2.16, "refractive_index_at_589_nm": 1.48, "refractive_index_at_589_nm_by_polarisation": {"along a": 1.48, "along b": 1.48, "along c": 1.47}, "birefringence_at_long_wavelengths": 0.008, "birefringence_at_589_nm": 0.008, "abbe_number": 65, "onset_of_direct_absorption_at_1_per_μm_eV": 4.93, "onset_above_band_gap_eV": 0.36, "onset_of_direct_absorption_at_10_per_μm_eV": 8.16, "direct_absorption_at_589_nm_per_μm": 0, "efficiency_of_an_ideal_solar_cell_0.5_μm_thick_by_direct_absorption_percent": 0.0}, "ground_state": {"method": "r²SCAN", "program": "dft", "energy_above_hull_meV_per_atom": 58, "magnetic_order": "none"}, "notes_on_the_results": {"notes": ["Every transition is moved up by 1.41 eV, which makes the least direct gap 4.57 eV, as in HSE06. That is also its band gap.", "The transition across r²SCAN's least direct gap, at Γ, is weak: its Kane energy 2|p|²/m is 0.13 eV, as a mean over polarisations (0.40 along a, 0.00 along b and 0.00 along c). That is summed over the 2 transitions within about 0.03 eV of the lowest. No transition at that point up to 3.0 eV higher has a mean Kane energy of 1 eV.", "Direct absorption that is under 1 per μm, but can still matter in a thick piece, begins at the least direct gap of 4.57 eV.", "Some polarisation reaches 1 per μm at 4.65 eV, and at 5.16 eV all of them do, a spread of 0.51 eV. By axis, it is first reached at 4.65 eV along a, 5.09 eV along b and 5.16 eV along c.", "Up to 12 eV, the mean ε₂, smoothed by 0.1 eV, has a peak of 1.7 at 9.4 eV.", "Spin–orbit coupling, which is left out, narrows the band gap by 0.08 eV, and may move the onsets by as much."]}, "run_times": {"this_property": ["HSE06 single point with band energies (16 atoms, 20 k-points, bands at 4 k-points): 21 s on 16 vCPUs (Intel Xeon).", "r²SCAN single point with independent-particle optics (16 atoms, 80 k-points, 40-point k-mesh for the optics, 135 bands, k·p interpolation between the k-points): 76 s on 4 vCPUs (Intel Xeon).", "r²SCAN single point with independent-particle optics (16 atoms, 80 k-points, 1 k-point for the optics, 29 empty bands): 31 s on 4 vCPUs (Intel Xeon).", "Together these used 13 vCPU-minutes."]}}